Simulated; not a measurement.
{"subject": "Segregation of Ga to the coincidence interface of Mo(110) with Al-terminated α-Al2O3(0001)", "series": ["Guests at the coincidence interface of Mo(110) with Al-terminated α-Al2O3(0001), in which the guest changes", "Ga at the interfaces of Mo (bcc), in which the other material or the faces that meet changes"], "method": "Plane-wave PAW r²SCAN, at a cutoff of 540 eV, with no spin–orbit coupling, zero-point energy or entropy. The periodic cell has 150 sites and one guest for every 0.77 nm² of the interface, 8.2 Å from its images. Its size is fixed, and its second interface, whose atoms are held, is 13.8 Å away across the Mo. The learned potential PET-MAD proposed forms at the interface from 34 starts. r²SCAN relaxed 8 of those forms, mostly the likeliest to be lowest. The perfect crystal, in a cell of 128 sites, was searched likewise. The starts had the guest both on sites and in holes, and an atom that it replaces goes to the perfect crystal. A guest beside a vacancy wasn't tried, and a large one may lie lower there. Nor was it tried on the sites of the Al2O3 or inside that, where it may lie lower. Relaxations ran to 0.015 eV/Å, looser than the program's default, on 5 k-points with a Gaussian smearing of 0.25 eV. Each energy is a single point on 31 k-points, at a smearing of 0.15 eV, with a search for lower electronic states, extrapolated to no smearing. In those the program solves a few k-points and interpolates to the rest, which isn't its default, and the search's trials take a coarser mesh. The other cells' meshes are about as dense. The other methods are such single points on r²SCAN's lowest structures, scaled to their own volume of Mo: PBEsol (510 eV, lengths × 0.9932) and RPBE (510 eV, lengths × 1.008). Neighbours are an element's atoms up to 1.25 times as far as its nearest. A segregation energy is a form's energy less that of the guest's lowest form in the perfect crystal, so a negative one means that the interface binds it. Whether the guest would dissolve or precipitate isn't tested.", "known_errors": "In our tests on 6 cases at interfaces, twice the area moved the lowest segregation energy by 0.04 eV on average (8% of the mean size, and at most 0.11 eV), and the change in the work of separation by 0.07 eV on average (8% of the mean size, and at most 0.18 eV). Harder searches on other potentials found a form over 0.05 eV lower, in the bulk or at the interface, in none of 20 random cases, and on the faces in 4 of 20. None of those tests had a compound wire or SiO2. ", "lab_check": "Too few measurements could be compared to pass or fail our segregation energies at interfaces. Against the only one, a loosely measured enthalpy at Al's interface with Al₂O₃, r²SCAN bound the guest too weakly, by 57% of the measured size.", "clean_interface": {"method": "r²SCAN", "surface_cells_of_wire_and_partner": [11, 4], "angle_between_their_shortest_lattice_vectors_deg": 7.1, "wire_strain_percent": 0, "partner_principal_strains_percent": [2.4, -3.9], "wire_thickness_A": 13.8, "partner_thickness_A": 10.2, "wire_atoms_in_a_full_layer": 11, "wire_atoms_added_at_the_interface": 4, "wires_outer_layers": [{"atoms": 4, "spacing_from_the_partners_first_layer_A": 0.72}, {"atoms": 11, "spacing_from_the_partners_first_layer_A": 2.68}], "pairs_across_the_interface": {"Mo-Al": {"shortest_A": 2.71, "within_3.3_A": {"pairs_per_nm2": 31.1, "mean_A": 3.03}}, "Mo-O": {"shortest_A": 1.98, "within_2.64_A": {"pairs_per_nm2": 14.2, "mean_A": 2.2}}}, "work_of_separation_J_m2": 2.13, "parted_face": "The faces keep the interface's own arrangement or number of atoms, so they aren't both perfect.", "work_of_adhesion_against_a_perfect_face_J_m2": 1.45, "work_of_parting_one_layer_within_the_wire_J_m2": 5.92, "found_by": "learned potentials' searches over translations and the number of the wire's atoms, with the lowest forms relaxed in r²SCAN. The orientation and termination were chosen, and the interface was kept sharp.", "works_between_the_materials": "They're of this form in a slab with the oxide's far face bare, since a second interface raises them."}, "in_the_perfect_crystal": [{"form": "in place of Mo", "r²SCAN": {"site_without_the_guest": {"neighbours": "14 Mo at a mean 2.91 Å", "Voronoi_volume_A3": 15.6}, "guest_to_neighbours_A": {"Mo": [2.76, 2.76, 2.76, 2.76, 2.76, 2.76, 2.76, 2.76, 3.11, 3.11, 3.11, 3.11, 3.11, 3.11]}, "guest_Voronoi_volume_A3": 15.9, "largest_move_of_the_host_A": 0.04, "guest_Bader_charge_e": -0.21}}], "at_the_interface": [{"form": "interstitial, 0.2 Å from the plane, towards the Al2O3", "such_places_per_nm2": 1.3, "r²SCAN": {"nearest_site_of_the_clean_cell_A": 1.93, "guest_to_neighbours_A": {"O": [1.91], "Mo": [2.42, 2.55, 2.76, 2.92, 2.95, 2.96], "Al": [2.51, 2.79, 3.03]}, "guest_Voronoi_volume_A3": 14.0, "largest_move_of_the_host_A": 0.28, "guest_Bader_charge_e": -0.15}}, {"form": "in place of Mo, 1.6 Å from the plane", "such_places_per_nm2": 1.3, "r²SCAN": {"site_without_the_guest": {"neighbours": "11 Mo at a mean 2.89 Å and 1 Al at a mean 3.07 Å", "Voronoi_volume_A3": 17.7}, "guest_to_neighbours_A": {"Mo": [2.74, 2.76, 2.79, 2.79, 2.8, 2.84, 2.97, 3.01, 3.08, 3.18, 3.22], "Al": [3.04], "O": [3.58, 3.91, 3.95]}, "guest_Voronoi_volume_A3": 18.4, "largest_move_of_the_host_A": 0.12, "guest_Bader_charge_e": -0.32, "segregation_energy_eV": -0.6}}, {"form": "in place of Mo, 1.6 Å from the plane", "such_places_per_nm2": 1.3, "r²SCAN": {"site_without_the_guest": {"neighbours": "11 Mo at a mean 2.89 Å and 1 Al at a mean 2.91 Å", "Voronoi_volume_A3": 17.1}, "guest_to_neighbours_A": {"Mo": [2.73, 2.73, 2.78, 2.8, 2.84, 2.85, 2.86, 3.07, 3.12, 3.24, 3.25], "Al": [2.85], "O": [3.61, 3.78, 4.07, 4.34]}, "guest_Voronoi_volume_A3": 17.9, "largest_move_of_the_host_A": 0.09, "guest_Bader_charge_e": -0.57, "segregation_energy_eV": -0.43}}, {"form": "in place of Mo, 0.4 Å from the plane, towards the Al2O3", "such_places_per_nm2": 1.3, "r²SCAN": {"site_without_the_guest": {"neighbours": "3 O at a mean 2.23 Å, 5 Mo at a mean 2.74 Å and 4 Al at a mean 3.03 Å", "Voronoi_volume_A3": 13.7}, "guest_off_that_site_A": 0.31, "guest_to_neighbours_A": {"O": [1.95, 1.97], "Mo": [2.63, 2.69, 2.91, 2.92, 3.1]}, "guest_Voronoi_volume_A3": 13.8, "largest_move_of_the_host_A": 0.2, "guest_Bader_charge_e": 0.7, "segregation_energy_eV": -0.39}}, {"form": "in place of Mo, 1.6 Å from the plane (the roomiest site)", "such_places_per_nm2": 1.3, "r²SCAN": {"site_without_the_guest": {"neighbours": "11 Mo at a mean 2.89 Å, 1 Al at a mean 3.18 Å and 4 O at a mean 4.09 Å", "Voronoi_volume_A3": 17.9}, "guest_to_neighbours_A": {"Mo": [2.72, 2.74, 2.75, 2.79, 2.79, 2.82, 2.95, 2.97, 3.14, 3.29, 3.31], "Al": [3.15], "O": [3.53, 3.92, 4.17, 4.24]}, "guest_Voronoi_volume_A3": 18.6, "largest_move_of_the_host_A": 0.1, "guest_Bader_charge_e": -0.31, "segregation_energy_eV": -0.37}}, {"form": "in place of Mo, 0.4 Å from the plane, towards the Al2O3", "such_places_per_nm2": 1.3, "r²SCAN": {"site_without_the_guest": {"neighbours": "3 O at a mean 2.20 Å, 4 Mo at a mean 2.66 Å and 5 Al at a mean 3.08 Å", "Voronoi_volume_A3": 13.8}, "guest_to_neighbours_A": {"O": [1.95, 2.07], "Mo": [2.52, 2.68, 2.87, 2.88], "Al": [2.62, 2.9, 2.91]}, "guest_Voronoi_volume_A3": 14.0, "largest_move_of_the_host_A": 0.16, "guest_Bader_charge_e": 0.52, "segregation_energy_eV": -0.32}}, {"form": "in place of Mo, 0.3 Å from the plane, towards the Al2O3 (the tightest site)", "such_places_per_nm2": 1.3, "r²SCAN": {"site_without_the_guest": {"neighbours": "3 O at a mean 2.22 Å, 6 Mo at a mean 2.71 Å and 4 Al at a mean 2.88 Å", "Voronoi_volume_A3": 12.4}, "guest_to_neighbours_A": {"O": [2.07, 2.1], "Mo": [2.53, 2.56, 2.7, 2.74, 2.91, 2.99], "Al": [2.63, 2.75, 2.85]}, "guest_Voronoi_volume_A3": 12.8, "largest_move_of_the_host_A": 0.18, "guest_Bader_charge_e": 0.26, "segregation_energy_eV": 0.06}}], "cohesion": {"method": "The cell is parted between its two materials by 13 Å of vacuum, with a dipole correction, and relaxed. The change in the work of separation is the guest's energy on the faces less that in its lowest form at the interface (Rice and Wang's measure), so a positive one strengthens it and a negative one embrittles it. This is ideal brittle parting, with no plasticity, and it matters only as far as the guest gathers there. r²SCAN relaxed 3 of the potential's forms on the faces. Places that would also send a loosely bound Mo atom of the face to the perfect crystal aren't counted. The two materials stay joined at the cell's second interface.", "lab_check": "This sort missed its lab check, of the sign of a guest's effect on adhesion. With the guest in the lowest form that counted on either face, r²SCAN (in some cases r²SCAN+rVV10) had the right sign in 12 of 13 cases where it lowers a measured adhesion, and in 6 of 11 where it raises one (3 of 11 before we found values on oxides' faces unsound, and stopped counting them). With the guest kept on the wire's face those were 9 of 13 and 9 of 11. Most of the measurements are loose, and a bare face can be far more reactive than a real one.", "with_the_guest_on_the_face_of_the_wire": {"form": "added, 0.2 Å beyond the outermost plane of the face of Mo, which is only of adatoms", "r²SCAN": {"guest_to_neighbours_A": {"Mo": [2.69, 2.71, 2.73, 2.82, 2.82, 2.9, 3.19]}, "largest_move_of_the_host_A": 0.26, "guest_Bader_charge_e": -0.27, "change_in_work_function_eV": 0.27, "segregation_energy_eV": -1.78}, "at_this_coverage": {"r²SCAN": {"J_m2": -0.19, "percent_of_the_clean_work": -8.8}}}, "with_the_guest_on_the_face_of_the_other_material": "No value is given. In this cell a guest there can trade electrons with the wire, through the second interface, which it couldn't once they were parted. "}, "structure": {"about": "The lowest form at the interface, relaxed in r²SCAN, in Å, from the guest outwards. The interface is normal to z.", "cell": [[6.367, 5.145, 0.0], [-5.457, 7.718, 0.0], [0.177, 0.092, 24.071]], "atoms": "Ga 0.00 0.00 0.00; O -0.01 -0.54 1.83; Mo 0.97 1.15 -1.89; Al -0.60 -2.20 1.05; Mo -0.92 -1.56 -1.80; Mo -1.85 1.05 -1.76; Al 1.09 2.40 0.91; Mo 2.91 -0.05 0.23; O -0.39 2.24 1.84; Mo 1.85 -1.52 -1.73; O 2.06 1.12 1.78; Mo -2.86 -0.71 0.18; Al -0.95 0.79 2.77; O -2.54 0.56 1.87; O 2.35 -1.64 1.75; Al 1.51 -0.36 3.06; O -2.22 -2.10 1.80; O 0.24 -3.49 1.83; Al -3.31 1.95 0.92; Mo -0.01 -0.23 -4.02; Mo -0.05 3.65 -1.78; O 0.49 0.93 3.98; Mo 3.66 1.11 -1.80; O -1.50 -0.60 3.99; Al 3.42 -2.72 0.63; Mo -3.73 -1.53 -1.89; Mo 0.01 -4.06 -1.82; Al -3.06 -0.94 3.13; O 0.94 -1.91 3.96; Al 1.75 -3.09 2.76; O -2.68 3.50 1.66; O 1.84 3.99 1.70; Al 3.56 1.50 2.76; Al -1.20 3.48 3.01; O -1.80 1.98 3.94; Mo -0.93 2.34 -4.06; Mo 2.70 -0.24 -4.02; O 4.49 0.29 1.81; Mo -2.72 -0.21 -4.03; Mo -2.74 3.61 -1.85; Mo -4.50 1.09 -1.86; O 3.04 0.04 3.97; Mo 0.89 -2.79 -4.06; Mo 1.79 2.36 -4.08; Mo 4.53 -1.51 -1.84; Mo 0.90 5.05 0.12; O -0.57 4.90 1.71; Mo -1.83 -2.80 -4.05; Al -0.65 -2.00 4.87; Mo -0.88 -5.39 0.15; O 2.73 2.64 3.93; Al -0.88 0.74 5.36; O -1.37 -3.51 4.00; O -4.97 1.64 1.73; Al 1.16 2.49 4.83; O 0.32 3.90 3.95; Al -0.37 -4.78 3.09; O -4.10 0.32 3.98; O 3.22 -2.92 3.95; Mo -3.65 2.36 -4.03; Al 0.82 5.31 2.83; Mo 3.61 -2.81 -4.02; O 1.23 -4.49 3.94; Al -3.37 1.87 4.84; O -0.04 -0.67 6.15; Al 3.89 -1.37 4.83; Mo 0.89 1.04 -6.26; Mo 0.88 4.92 -4.05; Al 1.84 -3.10 5.36; Mo -0.94 -1.52 -6.25; O -0.22 2.30 6.10; Mo -1.83 1.06 -6.25; O 2.05 1.27 6.16; Al 3.66 1.38 5.38; O -2.50 0.65 6.13; Mo 1.78 -1.52 -6.24; Mo -0.93 -5.37 -4.03; O 2.52 -1.57 6.16; O 5.47 -1.21 3.93; O -2.05 -2.21 6.16; O 0.22 -3.23 6.16; Mo -0.04 3.62 -6.26; Mo 3.62 1.05 -6.26; Al 1.48 -0.33 7.20; Mo -3.67 -1.52 -6.27; O 1.80 3.84 6.12; O -2.76 3.23 6.15; Mo -0.02 -4.08 -6.26; Al 0.94 5.25 5.41; O 4.50 0.00 6.18; Mo -2.75 3.62 -6.26; Al -0.62 -2.06 7.46; Mo -4.58 1.06 -6.25; Mo 4.52 -1.52 -6.26; Al -3.07 -0.96 7.18; Al 1.19 2.43 7.42; O -4.76 1.67 6.13; O -0.69 5.16 6.15; Al -1.22 3.56 7.17; O 0.63 0.92 8.23; Al -3.33 1.80 7.41; Mo -0.04 -0.24 -8.48; O -1.60 -0.79 8.30; Al 3.95 -1.39 7.46; O 0.91 -1.77 8.32; Al -0.31 -4.80 7.20; O -1.81 2.15 8.29; Mo -0.95 2.32 -8.49; O 2.95 -0.18 8.38; Mo 2.69 -0.24 -8.48; Mo -2.77 -0.24 -8.47; Al -0.97 0.74 8.86; Mo 1.79 2.33 -8.48; Mo 0.87 -2.82 -8.47; O 0.26 3.72 8.22; O -3.88 0.30 8.24; O -1.17 -3.54 8.32; Mo -1.85 -2.82 -8.48; O 2.68 2.75 8.34; O 3.46 -2.89 8.37; Mo -3.67 2.33 -8.48; Al 1.82 -3.16 8.87; O 1.18 -4.67 8.29; Mo 3.60 -2.81 -8.47; Al 3.58 1.37 8.89; Mo 0.87 4.90 -8.48; O 5.47 -1.05 8.34; Mo -0.95 -5.39 -8.49; Al 0.87 5.23 8.86; Mo 0.88 1.03 -10.74; Mo -0.97 -1.52 -10.68; Mo 1.80 -1.54 -10.69; Mo -1.88 1.03 -10.74; Mo -0.07 3.58 -10.66; Mo 0.13 -0.16 11.28; Mo 3.61 1.03 -10.75; Mo -3.66 -1.56 -10.71; Mo -2.64 -0.19 11.15; Mo -0.05 -4.13 -10.70; Mo 2.84 -0.19 11.15; Mo -0.79 2.42 11.23; Mo 1.97 2.44 11.17; Mo -2.77 3.61 -10.73; Mo -4.58 1.06 -10.69; Mo -1.63 -2.75 11.25; Mo 1.03 -2.71 11.36; Mo 4.48 -1.53 -10.73; Mo -3.56 2.40 11.17; Mo 3.74 -2.78 11.11; Mo -0.78 -5.40 11.11; Mo 1.02 4.95 11.44"}, "run_times": ["relaxations with the learned potential PET-MAD, which propose the guest's sites, 3 runs (128 to 150 atoms): 95 to 249 s each on 16 vCPUs (AMD EPYC, Intel Xeon).", "r²SCAN relaxation, 16 runs (128 to 151 atoms): 162 to 631 s each on 8 vCPUs (AMD EPYC, Intel Xeon).", "r²SCAN single point, with a search for lower electronic states, in the DFT code, 2 runs (128 to 150 atoms): 38 to 55 s each on one H200.", "r²SCAN single point, with a search for lower electronic states, in the DFT code, 11 runs (128 to 151 atoms): 625 to 4,240 s each on 16 vCPUs (AMD EPYC, AMD EPYC 9755, Intel Xeon, Intel Xeon 6975P-C).", "PBEsol stresses of the perfect crystal, for its lattice, in the DFT code (1 atoms): 5 s on 16 vCPUs (AMD EPYC).", "PBEsol single point, with a search for lower electronic states, in the DFT code, 2 runs (128 to 151 atoms): 704 to 1,190 s each on 16 vCPUs (Intel Xeon, Intel Xeon Platinum 8488C).", "PBEsol single point, with a search for lower electronic states, in the DFT code, 3 runs (128 to 150 atoms): 30 to 36 s each on one H200.", "RPBE stresses of the perfect crystal, for its lattice, in the DFT code (1 atoms): 4 s on 16 vCPUs (AMD EPYC).", "RPBE single point, with a search for lower electronic states, in the DFT code, 2 runs (128 to 151 atoms): 363 to 400 s each on 16 vCPUs (Intel Xeon, Intel Xeon 6975P-C).", "RPBE single point, with a search for lower electronic states, in the DFT code, 3 runs (128 to 150 atoms): 22 to 30 s each on one H200.", "r²SCAN relaxation (150 atoms): 20 s on one H200.", "r²SCAN relaxation, 4 runs (150 to 151 atoms): 357 to 1,165 s each on 16 vCPUs (AMD EPYC, Intel Xeon).", "PBEsol single point, with a search for lower electronic states, in the DFT code, 2 runs (151 atoms): 32 to 34 s each on one H100.", "RPBE single point, with a search for lower electronic states, in the DFT code, 2 runs (151 atoms): 31 to 37 s each on one H100."]}